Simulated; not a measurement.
{"formula": "Nb2Pd3", "space_group": "I4/mmm", "property": "optical response and colour of a metal", "method": {"name": "r²SCAN", "program": "dft", "known_error": "In our tests on 21 metals, its reflectance near 633 nm missed the measured one by 4 percentage points in the median, but by 19 to 28 in copper, TiN and AuAl₂, and in an earlier test by 38 in VN."}, "notes": ["The spectrum is that of independent particles, without local fields or spin–orbit coupling. The free electrons' damping isn't calculated, but taken as 0.1 eV. The transitions between bands are smeared by 0.1 eV, and their lifetimes, which would smooth peaks and dips, are left out.", "A reflectance is a flat surface's at normal incidence, and the colour is that of its mirror reflection in daylight. They and ε are means over polarisations. The film is free-standing and has that mean ε, and the sunlight is AM1.5G. The sphere is far smaller than the wavelength, and a value for a range is a mean over photon energy. The dip is the lowest clear local minimum from 390 to 750 nm, and its place is only rough.", "The lowest plasmon is taken as the first energy at which ε₁ rises through zero with an ε₂ under 2, or under 5 if that zero is sharp. The strongest peak of energy loss can lie far higher. Over 8 eV ε₁ often grazes zero, so the plasmon can be many eV wide, and another zero could have counted. Its energy hasn't been tested against measurement."], "values": {"unscreened_plasma_energy_of_free_electrons_eV": 5.55, "least_unscreened_plasma_energy_over_polarisations_eV": 4.29, "polarisation_of_plasmon_and_onset": "across c", "lowest_plasmon_eV": 10.77, "interband_onset_eV": null, "reflectance_percent": {"450 nm": 52, "550 nm": 62, "633 nm": 68, "650 nm": 69}, "permittivity_at_633_nm": {"ε1": -14, "ε2": 22}, "dip_in_reflectance": {"wavelength_nm": 400, "reflectance_percent": 51}, "interband_ε2": {"0.5 eV": 86, "0.75 eV": 75, "1 eV": 69, "1.25 eV": 44, "1.5 eV": 32, "2 eV": 21, "3 eV": 15, "5 eV": 9.9}, "plasmonic_quality_−ε1/ε2_at_633_nm": 0.62, "colour_CIELAB": {"L*": 83, "a*": 1, "b*": 9, "C*": 9}, "sunlight_absorbed_by_an_opaque_piece_percent": 32, "daylight_through_a_10_nm_film_percent": 22, "width_of_hyperbolic_range_eV": 0.0, "absorption_of_a_small_sphere_in_water_um2_per_um3": {"400 to 700 nm": 15, "700 to 1350 nm": 3.2}, "mean_interband_ε2_from_800_to_2500_nm": 61}, "structure": {"cell": {"a": 2.817, "c": 20.025}, "sites": [["Nb", "4e", 0, 0, 0.3983], ["Pd", "2a", 0, 0, 0], ["Pd", "4e", 0, 0, 0.1992]], "relaxed_in": "r²SCAN", "starting_structure": "a calculated one from the Alexandria database"}, "ground_state": {"method": "r²SCAN", "program": "dft", "energy_above_hull_meV_per_atom": 76, "magnetic_order": "none"}, "notes_on_the_results": {"notes": ["The free electrons' plasma energy is 5.55 eV (6.1 across c and 4.3 along c). The plasmon is given for light polarised across c, where the crystal conducts best. With the transitions between bands, the lowest plasmon lies at 10.77 eV, where that polarisation's ε₁ rises through zero and ε₂, with the free electrons' part, is 1.8.", "For light polarised across c, the ε₂ of the transitions between bands is already over 1 at 0.3 eV, the lowest energy that is looked at, so no onset is given. A clear window, in which it stays under 1 just above the plasmon, is looked for only where the plasmon lies under 5 eV.", "At 633 nm, by axis, ε is −17 + 25i across c and −7.4 + 17i along c. Depending on the polarisation, it reflects 72% across c and 61% along c, a contrast of 10 points by the unrounded values.", "The absorption of a small sphere of it in water has no strong, clear peak between 0.5 and 5 eV, but rises to 54 μm² per μm³ by 5 eV. The sphere's plasmon needs ε₁ near −3.5 and a small ε₂.", "From 2.49 eV to 4.02 eV, ε₁ is negative for one polarisation and positive for another. But to count as hyperbolic it has to be larger in size than ε₂ in both, and no such range is 0.05 eV wide. Within that stretch it comes nearest at 2.80 eV, where ε is −4.8 + 16i across c and 3.8 + 12i along c."]}, "run_times": {"this_property": ["r²SCAN single point with independent-particle optics (5 atoms, 675 k-points, 92 bands, k·p interpolation between the k-points): 58 s on 4 vCPUs (AMD EPYC)."]}}